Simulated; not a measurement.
{"material": "amorphous SiO₂/largely crystalline HfO₂ with an oxide layer of Pr, at 3.6×10¹⁴ cations/cm²", "family": "thinner and thicker dipole layers between amorphous silica and largely crystalline hafnia", "design": {"dopant": "Pr", "codopant": null, "share": 50, "cations": 4}, "added_cations_1e14_per_cm2": {"Pr": 3.63}, "method": "Learned potentials made this structure. NEP89 quenched the two films, and PET-MAD relaxed them, and then, with every mass set to 25 u, melted the middle of the stack at 5000 K, held it at 3200 K for 4.5 ps, cooled it to 1400 K in 9 ps and then to 100 K, and relaxed it. r²SCAN in our DFT code at 500 eV (PAW, Γ point, dipole correction) then relaxed it for up to 12 steps, towards 0.12 eV/Å. Atoms tagged 0 stayed where the potentials put them, and those tagged 2 moved as one body. The undoped stacks' and crystalline oxides' values were calculated beforehand in our DFT code, with the same PAW files. A threshold shift is the vacuum step of a blank, which is the same stack with a layer of HfO₂, less this stack's. The learned potential is poor for open 4f shells, so it melted La in place of Pr, and only the DFT relaxation tells the two apart. There Pr is trivalent, with its 4f electrons held in the core, so their levels are left out of the gap. The blank's layer has as many cations as this one. What HSE06 adds to the blank is taken from a blank with eight. No cell was tested for whether bonds still join the silica to the hafnia.", "check_against_measurements": "At this dose the method failed its check. With La, Al and Y, mean shifts from the blank were 0.165 V off, where predicting no shift gives 0.166, though the three came out in the measured order. From the stack with no layer, which wasn't the check's zero, they were 0.05 V off. The measured values were interpolated or scaled from other doses, and the other elements and quantities are unchecked at this one. No measured shift was compared for Pr.", "limits": "There is no silicon channel, gate metal or fixed charge, and the layer was put at the interface by hand. The potentials have no explicit long-range electrostatics. PET-MAD's energies favour large dipoles more than r²SCAN's do, so it probably exaggerates differences between layers. The slab's free faces can set its gap. The melt's height is fixed by an assumed volume for each oxide, which the added thickness mostly repeats.", "note": "This is one small glass. Its step scatters from glass to glass by 0.6 to 1.2 V, depending on the layer, so only the mean of many is a prediction. A state's shares are as our DFT code divides it among the atoms, and another division would give other shares.", "caution": "Some of these results are doubtful; see the notes after them.", "zero_of_the_shifts": "The blank only adds HfO₂ to HfO₂, which should shift nothing, yet its vacuum step lies 0.21 ± 0.05 V from that of the stack with no layer, for an unknown cause. So the zero of these shifts is unsure by about that much, and those from the blank were mostly more negative than the measured ones.", "threshold_shift_of_all_cells_V": {"mean": -0.309, "standard_error": 0.072, "cells": 127, "mean_from_the_stack_with_no_layer": -0.095}, "r2SCAN": {"vacuum_step_hafnia_less_silica_eV": -1.467, "slab_gap_eV": 3.92, "highest_filled_state_shares": {"Si": 0.01, "O": 0.93, "Hf": 0.01, "Pr": 0.05}, "lowest_empty_state_shares": {"Si": 0.0, "O": 0.4, "Hf": 0.6, "Pr": 0.0}, "threshold_shift_V": -0.064, "largest_force_left_eV_per_angstrom": 0.07, "dopants": {"Pr": {"effective_coordination_number": 5.08, "oxygen_bond_angstrom": 2.373, "share_of_its_oxygens_on_Si": 0.59, "share_of_its_oxygens_on_Hf": 0.53}}, "Si_O_Si_bridges": 42, "oxygens_on_one_Si": 12, "O_O_bonds": 0}, "structure_from_the_learned_potentials": {"cell_angstrom": [10.5, 10.5, 28.0], "elements": "Si O O Si O O O O O O O O O O Si O O O O Si O Si O Si O O O Si O O Si O Si Si O O O O O Si O O Si Si Si Si Si O O O O O O Si Si O O O Si Si Si Si O O O O O O Si Si O O O O Hf O O Hf Hf O O Hf O O O O O Hf Hf O O Hf Hf O O Hf O O O O O Hf O O O Hf Hf Hf O O Hf O O O Hf O O O O O O O O Hf O Hf Hf Hf Hf O O O O O O O O Hf Hf Hf Hf O O O O Pr O Pr O O Pr O O Pr", "tags": "1001111100110100100000001010110110011001000101000001100100111100111110012212212222211111122211212111212122211212122211221122112121112212122211111111111111", "positions_angstrom": [[5.23, 5.117, 9.92], [6.033, 1.217, 6.367], [3.886, 8.082, 8.683], [4.371, 6.935, 12.166], [0.49, 4.49, 12.604], [0.738, 7.736, 12.464], [10.488, 0.595, 9.391], [6.522, 4.228, 10.322], [4.447, 2.524, 8.094], [1.002, 2.716, 5.331], [5.208, 7.8, 13.244], [8.638, 3.649, 11.653], [8.086, 0.843, 8.053], [1.444, 7.8, 9.809], [3.244, 1.565, 8.624], [6.092, 9.52, 7.9], [9.149, 6.215, 12.27], [9.304, 9.105, 8.102], [6.905, 5.936, 6.096], [1.547, 9.244, 5.934], [5.449, 5.414, 8.346], [9.769, 4.477, 8.563], [0.288, 3.91, 7.463], [2.596, 6.413, 6.057], [7.016, 1.715, 10.656], [10.462, 9.365, 5.655], [8.257, 9.955, 10.293], [6.982, 0.121, 7.07], [3.235, 8.009, 11.661], [3.867, 4.336, 10.101], [2.14, 1.703, 5.945], [8.858, 8.528, 13.351], [7.963, 9.8, 13.708], [4.805, 9.402, 8.87], [7.857, 9.764, 6.001], [8.723, 3.274, 9.086], [6.827, 9.597, 14.85], [8.753, 5.523, 7.873], [1.642, 5.239, 5.459], [3.047, 0.082, 15.796], [5.622, 3.816, 6.195], [9.032, 7.354, 6.038], [8.516, 5.862, 6.309], [7.721, 3.182, 10.377], [4.952, 2.414, 6.543], [1.063, 0.836, 10.586], [9.152, 8.893, 6.467], [4.192, 6.049, 6.038], [2.104, 0.169, 5.393], [2.278, 7.878, 5.352], [9.487, 4.816, 5.448], [2.473, 1.624, 10.054], [1.515, 9.948, 11.268], [5.515, 5.344, 6.71], [2.284, 7.912, 8.435], [5.529, 9.868, 10.304], [2.138, 6.531, 7.612], [2.01, 1.713, 7.581], [9.078, 10.426, 8.982], [1.713, 8.338, 11.331], [9.892, 7.272, 13.276], [9.772, 4.84, 11.648], [3.814, 0.082, 8.461], [1.738, 9.137, 7.538], [10.344, 4.982, 10.041], [4.353, 6.763, 15.512], [5.256, 6.465, 10.862], [1.456, 0.012, 15.428], [6.89, 0.089, 10.883], [0.465, 4.179, 5.873], [3.65, 2.209, 5.596], [6.958, 10.359, 12.486], [7.279, 10.141, 22.603], [2.031, 3.13, 22.62], [7.364, 8.547, 18.376], [2.031, 10.134, 22.608], [4.474, 6.626, 22.669], [10.414, 9.998, 17.126], [5.903, 3.13, 21.129], [9.718, 3.133, 22.666], [7.278, 3.137, 22.596], [0.658, 10.135, 21.137], [9.72, 6.637, 22.66], [0.906, 3.318, 19.012], [10.255, 6.805, 14.803], [0.754, 10.004, 18.923], [4.21, 0.061, 14.614], [4.795, 3.029, 17.222], [7.498, 4.68, 18.582], [2.03, 6.637, 22.619], [4.474, 3.124, 22.664], [0.66, 3.136, 21.146], [2.257, 4.923, 18.577], [8.548, 10.442, 17.847], [10.043, 4.884, 20.851], [2.463, 8.537, 18.52], [2.067, 8.382, 20.657], [9.097, 8.108, 17.402], [6.554, 6.621, 18.931], [3.578, 6.817, 18.619], [7.315, 8.384, 20.652], [10.428, 6.687, 16.844], [10.042, 8.386, 20.845], [0.944, 6.559, 18.911], [2.07, 4.887, 20.664], [8.573, 8.385, 22.234], [3.323, 1.377, 22.242], [7.264, 1.312, 18.51], [2.411, 2.908, 13.766], [7.317, 4.892, 20.648], [2.191, 1.426, 18.568], [4.474, 10.127, 22.667], [9.106, 5.288, 17.581], [9.72, 10.135, 22.66], [8.57, 1.385, 22.231], [7.314, 1.385, 20.645], [6.252, 1.596, 16.81], [6.091, 3.084, 19.015], [10.042, 1.388, 20.847], [4.787, 1.378, 20.845], [1.108, 4.89, 16.804], [3.39, 3.028, 18.758], [4.792, 4.881, 20.854], [3.322, 8.376, 22.242], [0.483, 1.479, 17.284], [5.052, 6.383, 17.307], [8.57, 4.884, 22.234], [5.059, 8.623, 15.061], [5.904, 10.13, 21.134], [1.126, 8.328, 16.961], [3.534, 9.182, 16.523], [8.576, 2.902, 18.416], [2.067, 1.389, 20.657], [4.79, 8.378, 20.851], [3.607, 5.627, 12.76], [7.28, 6.636, 22.613], [6.246, 10.109, 19.034], [0.661, 6.635, 21.142], [5.909, 6.631, 21.139], [3.326, 4.878, 22.247], [10.143, 3.389, 17.223], [6.102, 8.128, 16.891], [8.786, 0.579, 14.21], [3.683, 4.793, 17.099], [0.558, 1.863, 11.664], [2.372, 3.699, 11.585], [3.265, 10.267, 18.902], [2.946, 4.815, 14.813], [3.3, 1.43, 16.74], [9.616, 3.141, 15.412], [6.156, 1.598, 14.517], [6.219, 4.723, 17.081], [4.85, 3.232, 15.2], [0.334, 1.856, 14.012]]}, "structure_after_r2SCAN": {"cell_angstrom": [10.5, 10.5, 28.0], "elements": "Si O O Si O O O O O O O O O O Si O O O O Si O Si O Si O O O Si O O Si O Si Si O O O O O Si O O Si Si Si Si Si O O O O O O Si Si O O O Si Si Si Si O O O O O O Si Si O O O O Hf O O Hf Hf O O Hf O O O O O Hf Hf O O Hf Hf O O Hf O O O O O Hf O O O Hf Hf Hf O O Hf O O O Hf O O O O O O O O Hf O Hf Hf Hf Hf O O O O O O O O Hf Hf Hf Hf O O O O Pr O Pr O O Pr O O Pr", "tags": "1001111100110100100000001010110110011001000101000001100100111100111110012212212222211111122211212111212122211212122211221122112121112212122211111111111111", "positions_angstrom": [[5.158, 5.115, 9.9], [6.033, 1.217, 6.367], [3.886, 8.082, 8.683], [4.319, 6.968, 12.109], [0.38, 4.503, 12.644], [0.704, 7.76, 12.409], [10.497, 0.609, 9.335], [6.425, 4.201, 10.337], [4.447, 2.524, 8.094], [1.002, 2.716, 5.331], [5.21, 7.8, 13.173], [8.555, 3.678, 11.624], [8.086, 0.843, 8.053], [1.431, 7.818, 9.8], [3.244, 1.565, 8.624], [6.092, 9.52, 7.9], [9.086, 6.254, 12.188], [9.304, 9.105, 8.102], [6.905, 5.936, 6.096], [1.547, 9.244, 5.934], [5.449, 5.414, 8.346], [9.769, 4.477, 8.563], [0.288, 3.91, 7.463], [2.596, 6.413, 6.057], [6.983, 1.721, 10.581], [10.462, 9.365, 5.655], [8.27, 9.977, 10.294], [6.982, 0.121, 7.07], [3.219, 8.095, 11.639], [3.778, 4.368, 10.024], [2.14, 1.703, 5.945], [8.837, 8.579, 13.246], [7.972, 9.848, 13.656], [4.805, 9.402, 8.87], [7.857, 9.764, 6.001], [8.681, 3.299, 9.062], [6.836, 9.619, 14.786], [8.753, 5.523, 7.873], [1.642, 5.239, 5.459], [3.063, 0.13, 15.652], [5.622, 3.816, 6.195], [9.032, 7.354, 6.038], [8.516, 5.862, 6.309], [7.663, 3.201, 10.336], [4.952, 2.414, 6.543], [1.042, 0.874, 10.545], [9.152, 8.893, 6.467], [4.192, 6.049, 6.038], [2.104, 0.169, 5.393], [2.278, 7.878, 5.352], [9.487, 4.816, 5.448], [2.468, 1.65, 10.054], [1.468, 9.996, 11.258], [5.515, 5.344, 6.71], [2.284, 7.912, 8.435], [5.529, 9.865, 10.303], [2.138, 6.531, 7.612], [2.01, 1.713, 7.581], [9.083, 10.43, 8.971], [1.69, 8.389, 11.308], [9.845, 7.301, 13.19], [9.701, 4.846, 11.643], [3.814, 0.082, 8.461], [1.738, 9.137, 7.538], [10.352, 4.942, 10.052], [4.341, 6.792, 15.438], [5.198, 6.474, 10.821], [1.479, 0.076, 15.267], [6.886, 0.107, 10.847], [0.465, 4.179, 5.873], [3.65, 2.209, 5.596], [6.951, 10.437, 12.459], [7.329, 10.177, 22.489], [2.081, 3.166, 22.506], [7.38, 8.582, 18.262], [2.082, 10.17, 22.494], [4.525, 6.663, 22.555], [10.427, 10.037, 17.027], [5.954, 3.166, 21.014], [9.769, 3.17, 22.552], [7.329, 3.173, 22.482], [0.709, 10.171, 21.022], [9.77, 6.673, 22.546], [0.95, 3.364, 18.901], [10.185, 6.843, 14.715], [0.784, 10.035, 18.815], [4.236, 0.092, 14.482], [4.839, 3.057, 17.115], [7.538, 4.71, 18.463], [2.081, 6.673, 22.504], [4.525, 3.16, 22.55], [0.711, 3.172, 21.031], [2.299, 4.97, 18.468], [8.567, 10.466, 17.731], [10.094, 4.92, 20.737], [2.482, 8.571, 18.396], [2.117, 8.418, 20.542], [9.117, 8.138, 17.307], [6.581, 6.652, 18.825], [3.606, 6.858, 18.515], [7.366, 8.42, 20.537], [10.442, 6.726, 16.732], [10.092, 8.422, 20.731], [0.983, 6.605, 18.805], [2.12, 4.923, 20.549], [8.624, 8.421, 22.119], [3.373, 1.413, 22.127], [7.299, 1.344, 18.388], [2.44, 2.904, 13.6], [7.367, 4.928, 20.533], [2.235, 1.459, 18.449], [4.524, 10.163, 22.553], [9.16, 5.318, 17.502], [9.77, 10.171, 22.545], [8.62, 1.421, 22.116], [7.364, 1.421, 20.531], [6.288, 1.625, 16.692], [6.13, 3.117, 18.901], [10.093, 1.424, 20.732], [4.838, 1.414, 20.731], [1.171, 4.951, 16.678], [3.433, 3.051, 18.652], [4.843, 4.917, 20.74], [3.373, 8.413, 22.128], [0.52, 1.507, 17.182], [5.086, 6.405, 17.208], [8.621, 4.92, 22.119], [5.061, 8.637, 14.972], [5.955, 10.166, 21.02], [1.135, 8.372, 16.836], [3.525, 9.227, 16.391], [8.604, 2.93, 18.268], [2.117, 1.425, 20.543], [4.841, 8.414, 20.737], [3.493, 5.684, 12.68], [7.331, 6.672, 22.498], [6.281, 10.146, 18.923], [0.712, 6.671, 21.028], [5.96, 6.667, 21.025], [3.376, 4.914, 22.133], [10.194, 3.433, 17.121], [6.114, 8.157, 16.788], [8.796, 0.62, 14.166], [3.734, 4.82, 17.022], [0.478, 1.927, 11.573], [2.229, 3.768, 11.497], [3.29, 10.295, 18.778], [3.006, 4.782, 14.74], [3.323, 1.461, 16.612], [9.718, 3.21, 15.31], [6.136, 1.578, 14.402], [6.269, 4.758, 16.963], [4.849, 3.292, 15.106], [0.362, 1.878, 13.915]]}, "notes_on_the_results": {"known_limit": "Where our DFT code holds a lanthanide's 4f shell in the core, it uses pslibrary's PAW files with an added f projector. That projector was set by agreement with VASP, so a repeat in VASP isn't wholly independent. "}, "run_times": ["melt and quench of 2 cells with the learned potential PET-MAD, 64 runs (154 atoms): 2,975 to 7,373 s each on 4 vCPUs (AMD EPYC, Intel Xeon).", "r²SCAN relaxation in our DFT code, 128 runs (154 atoms): 126 to 710 s each on 16 vCPUs (AMD EPYC, Intel Xeon).", "HSE06 single point in our DFT code, 4 runs (154 atoms): 412 to 942 s each on 16 vCPUs (AMD EPYC, Intel Xeon)."]}